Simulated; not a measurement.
{"formula": "Zr2TiS6", "space_group": "C2/m", "property": "refractive index and optical absorption", "method": {"name": "r²SCAN+rVV10 by independent particles, moved to HSE06's gap, without excitons, local fields, phonons or spin–orbit coupling", "program": "dft", "known_error": "In our tests on 54 crystals with direct gaps over 1.2 eV, it missed the refractive index measured below the gap by 3% on average, while Abbe numbers were about a quarter too high, and absorption near the edge was often only half the measured."}, "notes": ["Local fields would lower the index and the absorption most for light polarised perpendicular to its layers. In our tests on four layered semiconductors, that index less the one within the layers was 0.2 to 0.6 too high, so a large birefringence may be half the real one, and a small one many times too small or of the wrong sign.", "The onsets share the error of HSE06's gap. In our tests on 150 semiconductors to which it gave 1 to 4 eV, HSE06 missed the measured gap by 0.3 eV on average, and was up to about 1 eV too narrow in ionic ones.", "Coordinates of k are in the reciprocal axes of the conventional cell."], "caution": "Some of these results are doubtful; see the notes after them.", "values": {"refractive_index_at_long_wavelengths": 3.07, "electronic_permittivity": 9.45, "refractive_index_at_589_nm": 4.03, "refractive_index_at_589_nm_by_polarisation": {"at 22° from a": 3.56, "along b": 4.15, "at 37° from c": 4.36}, "birefringence_at_long_wavelengths": 0.502, "birefringence_at_589_nm": 0.797, "abbe_number": null, "onset_of_direct_absorption_at_1_per_μm_eV": 1.64, "onset_above_band_gap_eV": 0.34, "onset_of_direct_absorption_at_10_per_μm_eV": 2.08, "direct_absorption_at_589_nm_per_μm": 11, "efficiency_of_an_ideal_solar_cell_0.5_μm_thick_by_direct_absorption_percent": 23.5}, "structure": {"cell": {"a": 13.212, "b": 3.594, "c": 8.53, "beta": 105.11}, "sites": [["Zr", "4i", 0.3338, 0, 0.6734], ["Ti", "2a", 0, 0, 0], ["S", "4i", 0.0252, 0, 0.2927], ["S", "4i", 0.3074, 0, 0.3625], ["S", "4i", 0.3699, 0, 0.9804]], "relaxed_in": "r²SCAN+rVV10", "starting_structure": "a calculated one from the Alexandria database"}, "ground_state": {"method": "r²SCAN+rVV10", "program": "dft", "energy_above_hull_meV_per_atom": 19, "magnetic_order": "none"}, "notes_on_the_results": {"notes": ["Every transition is moved up by 0.59 eV, which makes the least direct gap 1.35 eV, as in HSE06. The band gap in HSE06 is 1.30 eV, and without phonons nothing is absorbed between the two.", "The transition across r²SCAN+rVV10's least direct gap, at a point near k = (0.17, 0, 0.17), is forbidden or nearly so: its Kane energy 2|p|²/m is under 0.01 eV. The first transition at that point whose mean Kane energy is 1 eV or more lies 1.18 eV higher.", "Some polarisation reaches 1 per μm at 1.54 eV, and at 1.93 eV all of them do, a spread of 0.39 eV. The first polarisation lies along b and the last at 29° from a, 90° apart.", "Up to 8 eV, the mean ε₂, smoothed, has peaks of 14 at 2.9 eV, 7.5 at 4.9 eV and 8.5 at 6.3 eV.", "Light of 589 nm lies above the direct gap, so the index there is the real part of a complex one, which we haven't tested and which can change fast with the wavelength. The mean index rises by 0.1727 from 656 to 486 nm, for an Abbe number of 17.6, which doesn't count, since the crystal absorbs at or near those wavelengths.", "Sunlight (AM1.5G) offers 35.9 mA/cm² above the band gap of 1.30 eV, of which a film 500 nm thick on a mirror, with no reflection at its front, absorbs 25.8 by direct transitions. With only the radiative loss of a perfect absorber with that gap, a film's efficiency would be 23.5%.", "The remaining notes are on the crystal's structure and ground state.", "At its size, the gap in r²SCAN+rVV10 is typically 20 to 40% too narrow, by our tests, and can be under half the real one."]}, "run_times": {"this_property": ["HSE06 single point with band energies (9 atoms, 96 k-points, bands at 5 k-points): 28 s on 16 vCPUs (AMD EPYC).", "r²SCAN+rVV10 single point with independent-particle optics, 2 runs (9 atoms, 180 k-points): 29 s (1 k-point for the optics, 29 empty bands) and 9.0 min (53 empty bands) on 4 vCPUs (AMD EPYC).", "Together these used 45 vCPU-minutes."]}}